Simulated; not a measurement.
{"formula": "TiRhPdCu", "space_group": "Pmmm", "property": "electric field gradients and quadrupole couplings", "method": {"name": "r²SCAN", "program": "our DFT code", "known_error": "In our tests on 74 crystals, 83 quadrupole couplings of various elements lay typically 10% from the measured ones, and within 25% four times in five, though small ones can be far off."}, "notes": ["The gradients are for atoms at rest. Vzz is the tensor's principal value of largest size. A coupling is the size of eQVzz/h, for the isotope's tabulated quadrupole moment Q (Stone, IAEA, INDC(NDS)-0833, 2021).", "The gradient at Pd is what is left of large parts that cancel. In our repeats of gradients over 0.3 × 10²¹ V/m² that passed our other checks, our DFT code's and VASP's sizes differed by over a quarter at 3 of 36 sites of Pd and 12 of 55 of Pt."], "caution": "Some of these results are doubtful; see the notes after them.", "structure": {"cell": {"a": 3.496, "b": 3.842, "c": 4.078}, "sites": [["Ti", "1a", 0, 0, 0], ["Rh", "1f", 0.5, 0.5, 0], ["Pd", "1d", 0.5, 0, 0.5], ["Cu", "1g", 0, 0.5, 0.5]], "relaxed_in": "r²SCAN", "starting_structure": "a calculated one from the Alexandria database"}, "values": {"sites": {"Ti": {"Vzz_1e21_V_per_m2": 0.75, "asymmetry": 0.9, "isotope": "49Ti", "quadrupole_coupling_size_MHz": 4.5, "highest_NQR_line_MHz": 0.88}, "Rh": {"Vzz_1e21_V_per_m2": -10.3, "asymmetry": 0.23}, "Pd": {"Vzz_1e21_V_per_m2": -7.26, "asymmetry": 0.99, "isotope": "105Pd", "quadrupole_coupling_size_MHz": 116, "highest_NQR_line_MHz": 30.7}, "Cu": {"Vzz_1e21_V_per_m2": -2.86, "asymmetry": 0.35, "Vzz_axis": "along a", "isotope": "63Cu", "quadrupole_coupling_size_MHz": 15.2, "highest_NQR_line_MHz": 7.77}}}, "ground_state": {"method": "r²SCAN", "program": "our DFT code", "energy_above_hull_meV_per_atom": 1, "magnetic_order": "none"}, "notes_on_the_results": {"notes": ["By Löwdin's projections, Cu's d orbitals hold 9.70 electrons, and dxy + dx²−y² − (dxz + dyz)/2 − dz² is −0.03, with z along the axis of Vzz. These counts move charge from anions to cations, so they compare only between sites with like neighbours, and to about 0.03 electron. A positive imbalance makes Vzz more positive, but uneven p orbitals, which aren't counted, often outweigh it.", "At Ti, Rh and Pd, a coarser mesh of k-points may change the gradient by up to a quarter, or by 0.04 × 10²¹ V/m² where it is small.", "Where the asymmetry is near 1, Vzz's sign and axis say little."]}, "run_times": {"this_property": ["Our DFT code, r²SCAN single point with electric field gradients, 2 runs (4 atoms): 16 s (7,140 k-points) and 36 s (18,354 k-points) on 16 vCPUs (AMD EPYC).", "Our DFT code, r²SCAN single point (4 atoms, 3,900 k-points): 38 s on 4 vCPUs (AMD EPYC).", "Together these used 16 vCPU-minutes."]}}